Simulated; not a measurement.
{"material": "amorphous Sn₅₆Zn₄₄ oxide", "nominal_atomic_percent": {"O": 60.94, "Sn": 21.88, "Zn": 17.19}, "how_its_cells_were_made": "The learned potential PET-MAD-S 1.6 cooled 6 melts of about 100 atoms (starting temperature 3200 to 3600 K) at 70 to 80 K/ps, with its pressure corrected to DFT's, to 45% of their starting temperature, and then to 300 K in a few ps. VASP, in r²SCAN+rVV10 without spin, then relaxed each glass's atoms and volume at 0 K. Springs kept the hot anions from pairing. So fast a quench leaves more disorder than a real glass has, and the composition may really crystallise or unmix.", "cell": "Number 5 of 6. One cell's values scatter about the glass's.", "atoms_in_the_cell": {"O": 61, "Sn": 22, "Zn": 17}, "structure": {"method": "A learned potential's quench, last relaxed in r²SCAN+rVV10 by our DFT code.", "cubic_cell_side_angstrom": 10.716, "positions_angstrom": {"O": [[0.64, 6.9, 3.38], [1.87, 8.93, 5.05], [7.09, 7.38, 6.69], [0.41, 2.93, 10.05], [8.0, 5.24, 10.6], [3.93, 7.77, 0.34], [0.03, 5.89, 0.71], [0.1, 0.95, 4.64], [2.81, 6.04, 2.36], [10.04, 9.46, 3.19], [8.45, 5.07, 7.58], [10.32, 10.32, 9.0], [7.09, 7.64, 9.67], [3.02, 1.04, 4.35], [10.07, 4.04, 2.47], [9.32, 8.46, 0.57], [7.36, 9.81, 8.07], [6.05, 9.49, 1.53], [6.1, 6.49, 4.38], [9.83, 7.48, 8.75], [5.95, 1.68, 0.42], [3.51, 0.88, 1.42], [3.35, 6.82, 5.38], [7.35, 4.04, 2.24], [6.59, 3.65, 9.09], [2.19, 0.85, 9.84], [8.32, 1.28, 2.97], [7.01, 3.89, 4.71], [1.27, 8.64, 10.57], [5.5, 1.46, 3.42], [2.11, 3.18, 2.01], [2.46, 5.6, 10.07], [2.6, 10.46, 7.31], [9.39, 3.06, 5.37], [4.88, 4.01, 1.35], [5.83, 5.13, 7.14], [9.49, 6.17, 5.37], [5.12, 5.74, 9.68], [4.93, 9.57, 5.9], [8.08, 0.04, 10.4], [8.27, 7.16, 2.82], [4.14, 4.07, 3.95], [4.29, 8.68, 3.22], [5.73, 6.38, 1.85], [0.54, 5.29, 8.33], [8.76, 1.82, 8.3], [1.43, 4.27, 4.61], [7.47, 0.68, 5.77], [1.99, 9.34, 2.32], [5.25, 1.42, 8.38], [9.12, 9.14, 5.59], [8.65, 2.64, 0.42], [3.54, 3.11, 9.49], [3.19, 4.65, 7.44], [4.58, 2.59, 6.17], [1.5, 2.45, 7.11], [4.48, 7.76, 7.81], [1.82, 8.03, 8.12], [6.95, 9.46, 4.12], [4.34, 9.99, 10.06], [0.01, 0.62, 0.94]], "Sn": [[6.36, 7.98, 2.9], [8.63, 8.99, 9.42], [1.73, 3.7, 8.65], [4.22, 1.26, 10.1], [6.81, 3.5, 0.36], [0.79, 6.79, 9.73], [4.08, 5.81, 0.69], [9.01, 0.15, 4.49], [3.74, 2.34, 2.93], [8.63, 3.21, 3.54], [7.01, 5.77, 8.82], [4.92, 3.47, 7.92], [1.12, 4.9, 2.74], [3.17, 8.68, 6.59], [3.95, 9.51, 1.3], [9.65, 7.71, 4.19], [2.54, 7.65, 3.64], [5.81, 4.85, 3.24], [0.15, 9.41, 1.36], [1.56, 9.91, 8.93], [7.01, 9.31, 6.19], [9.66, 1.32, 10.0]], "Zn": [[5.29, 8.35, 9.56], [1.51, 10.57, 4.07], [7.11, 0.45, 1.44], [7.07, 0.93, 8.59], [5.26, 6.74, 6.18], [9.97, 6.28, 7.21], [8.76, 6.63, 1.01], [9.85, 4.18, 0.35], [3.56, 6.25, 8.51], [6.18, 2.08, 5.21], [3.06, 4.75, 5.49], [8.79, 3.26, 7.17], [3.05, 1.4, 6.38], [0.58, 2.71, 5.42], [1.53, 1.83, 0.75], [7.6, 5.61, 5.76], [4.93, 10.5, 4.21]]}}, "density": {"method": "The volume that VASP's r²SCAN+rVV10 gave after the learned potential's quench.", "known_error": "It was 4% from the measured density (root mean square) in 45 oxide glasses and dense films.", "g_per_cm3": 6.34}, "thermal_conductivity": {"method": "Calculated by the harmonic theory of Allen and Feldman, in r²SCAN+rVV10 without spin, by our plane-wave PAW DFT code. That relaxed the cell's atoms again at its volume, to 0.003 eV/Å, and found its force constants by perturbation theory, at 500 eV and Γ. They were interpolated to 4×4×4 wavevectors, with the long-ranged forces of the Born charges. A mode's diffusivity sums its couplings to the others by the heat flux, and we gave that sum's delta function a Gaussian's standard deviation of 1 meV, which is four spacings of the lower half of the modes. The modes have Bose–Einstein statistics, and the structure is frozen at every temperature. Anharmonicity, the long free paths of sound waves, any electrons' heat and a film's interfaces are left out.", "known_error": "It usually reads low, and it failed its check on films. For about 55 bulk oxide glasses at room temperature, it gave a median 0.8 of the measured value, and 0.65 to 1.1 for eight in ten. About a quarter of those were measured as diffusivities, which we multiplied by our own heat capacities. For 19 oxide and nitride films the median was 0.8 too, but that range was 0.5 to 1.6, and it predicted the changes between one laboratory's films no better than assuming none. In–Zn and In–Ga–Zn oxides read 0.45 to 0.75, and no oxide of Hf or Zr could be checked. Other temperatures are nearly unchecked, and the cold values can be much lower still, as Si₃N₄'s was at 100 K.", "at_300_k_w_per_m_k": 0.795, "along_x_y_and_z_at_300_k_w_per_m_k": [0.781, 0.876, 0.728], "by_temperature_w_per_m_k": {"100 K": 0.439, "150 K": 0.581, "200 K": 0.679, "250 K": 0.747, "300 K": 0.795, "400 K": 0.854, "500 K": 0.886, "600 K": 0.904}}, "dielectric_response": {"method": "Perturbation theory in r²SCAN+rVV10 by our DFT code, on a shifted 2×2×2 mesh, with the ions' part from the harmonic modes at Γ. One soft mode can dominate that part in a cell.", "known_error": "These weren't themselves checked against measurements. In 356 oxide cells both constants were a median 2% above those of a method in VASP, whose static constant erred by about 25% against measured oxides. That one was 1.6 to 1.8 times too high for five of nine films with much La or Zr, and only 0.4 to 0.6 of the four highest measured constants, those of Nb₂O₅, SrTa₂O₆, LaLuO₃ and a bismuth borate.", "electronic_dielectric_constant": 4.31, "static_dielectric_constant": 15.0, "mean_born_charges_e": {"O": -2.08, "Sn": 4.04, "Zn": 2.21}}, "run_times": ["r²SCAN+rVV10 relaxation, perturbation theory with a field and Allen–Feldman sums in our DFT code (100 atoms): 567 s on 16 vCPUs (AMD EPYC)."]}